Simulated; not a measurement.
{"formula": "La21Fe8C12Sb7", "space_group": "Fm-3m", "property": "a calculation that gave no result", "of": {"calculation": "magnetocrystalline anisotropy", "settings": {"functional": "r2SCAN", "self-consistent": false}}, "method": {"name": "magnetocrystalline anisotropy, for the crystal as relaxed in r²SCAN", "program": "dft"}, "notes": ["The remaining notes are on the crystal's structure and ground state.", "r²SCAN puts the magnetic metals Cr, Fe and Co too low in energy beside many of their compounds, so one that has been made can seem unstable, most of all where that element is among its competing phases.", "r²SCAN can give a metal moments that are too large, or that the real one lacks, and can choose the wrong order."], "caution": "The crystal's structure or ground state is in some doubt; see the notes after the results.", "structure": {"cell": {"a": 16.534}, "sites": [["La", "4a", 0, 0, 0], ["La", "32f", 0.367, 0.367, 0.367], ["La", "48h", 0, 0.1722, 0.1722], ["Fe", "32f", 0.1953, 0.1953, 0.1953], ["C", "48g", 0.1096, 0.25, 0.25], ["Sb", "4b", 0.5, 0.5, 0.5], ["Sb", "24e", 0.2724, 0, 0]], "relaxed_in": "r²SCAN", "starting_structure": "a measured one from the Crystallography Open Database"}, "ground_state": {"method": "r²SCAN", "program": "dft", "energy_above_hull_meV_per_atom": 30, "magnetic_order": "antiferromagnetic"}, "notes_on_the_results": {"notes": ["The anisotropy is not settled, since the spins' response to spin–orbit coupling comes out unstable. An unstable response may be the method's fault, or the calculated collinear order may be no minimum.", "The remaining notes are on the crystal's structure and ground state.", "In its magnetic order, a distortion shifts atoms by up to 0.02 Å, which is averaged out in the structure that is given."]}, "run_times": {"this_calculation": ["r²SCAN single point with force-theorem magnetic anisotropy, stopped by an error, 3 runs (96 atoms, 32 k-points, spin-polarised): 49 min to 1.8 h each on 32 vCPUs (AMD EPYC), summing to 3.8 h."]}}